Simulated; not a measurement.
{"formula": "Cs2HgI4", "space_group": "P2_1/m", "property": "second-order optical susceptibility", "method": {"name": "the symmetry of the structure as r²SCAN+rVV10 relaxed it, within 0.03 Å", "program": "dft", "known_error": "It is exact for that structure, but the relaxation can lose a weak distortion, and can't find one that the starting structure's symmetry forbids."}, "notes": ["The values leave out spin–orbit coupling.", "The remaining notes are on the crystal's structure and ground state.", "A measured crystal that otherwise matches it is reported with a distortion to a lower symmetry, which the calculated one lacks.", "The gap of a halide in r²SCAN+rVV10 is typically 25 to 35% too narrow, by our tests.", "With spin–orbit coupling a gap in r²SCAN+rVV10 is usually too narrow, so it needn't be nearer the real one than the gap without."], "caution": "The crystal's structure or ground state is in some doubt; see the notes after the results.", "values": {"powder_d_pm_per_V": 0.0, "largest_d_with_pump_and_harmonic_polarised_alike_pm_per_V": 0.0}, "structure": {"cell": {"a": 7.736, "b": 8.291, "c": 10.994, "beta": 110.5}, "sites": [["Cs", "2e", 0.1578, 0.25, 0.4643], ["Cs", "2e", 0.7075, 0.25, 0.9084], ["Hg", "2e", 0.5906, 0.25, 0.2779], ["I", "2e", 0.2143, 0.25, 0.1364], ["I", "2e", 0.6907, 0.25, 0.5531], ["I", "4f", 0.235, 0.0169, 0.7863]], "relaxed_in": "r²SCAN+rVV10", "starting_structure": "a measured one from the Crystallography Open Database"}, "ground_state": {"method": "r²SCAN+rVV10", "program": "dft", "energy_above_hull_meV_per_atom": 0, "magnetic_order": "none"}, "notes_on_the_results": {"notes": ["It is zero, since the crystal has an inversion centre.", "The remaining notes are on the crystal's structure and ground state.", "Its volume ends 7% smaller than in the measured structure from which it began, which is beyond the usual error.", "The crystal's relaxation began in space group P2_1 with 14 atoms in the primitive cell, and ended within 0.03 Å of the higher symmetry of space group P2_1/m."]}}